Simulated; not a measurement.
{"material": "amorphous SiO₂/largely crystalline HfO₂ with an oxide layer of 50% La and 50% Li", "family": "dipole layers between amorphous silica and largely crystalline hafnia", "design": {"dopant": "La", "codopant": "Li", "share": 50}, "added_cations_1e14_per_cm2": {"La": 3.63, "Li": 3.63}, "method": "Learned potentials made this structure. NEP89 quenched the two films, and PET-MAD relaxed them, and then, with every mass set to 25 u, melted the middle of the stack at 5000 K, held it at 3200 K for 4.5 ps, cooled it to 1400 K in 9 ps and then to 100 K, and relaxed it. r²SCAN at 500 eV (PAW, Γ point, dipole correction) then relaxed it for up to 12 steps, towards 0.12 eV/Å. Atoms tagged 0 stayed where the potentials put them, and those tagged 2 moved as one body. The undoped stacks' and crystalline oxides' values were calculated beforehand in the DFT code, with the same PAW files. A threshold shift is the vacuum step of a blank, which is the same stack with a layer of HfO₂, less this stack's.", "check_against_measurements": "This method missed its check: for six elements, differences between mean shifts were 0.32 V off, where 0.25 was allowed and predicting no change gives 0.44. That supports a large change's direction, and not its size. The other quantities are unchecked. No measured shift was compared for Li.", "limits": "There is no silicon channel, gate metal or fixed charge, and the layer was put at the interface by hand. The potentials have no explicit long-range electrostatics. PET-MAD's energies favour large dipoles more than r²SCAN's do, so it probably exaggerates differences between layers. The slab's free faces can set its gap. The melt's height is fixed by an assumed volume for each oxide, which the added thickness mostly repeats.", "note": "This is one small glass. Its step scatters from glass to glass by 0.6 to 1.2 V, depending on the layer, so only the mean of many is a prediction. A state's shares are as the DFT code divides it among the atoms, and another division would give other shares.", "zero_of_the_shifts": "The blank only adds HfO₂ to HfO₂, which should shift nothing, yet its vacuum step lies 0.26 ± 0.05 V from that of the stack with no layer, for an unknown cause. So the zero of these shifts is unsure by about that much, and those from the blank were mostly more negative than the measured ones.", "threshold_shift_of_all_cells_V": {"mean": -0.989, "standard_error": 0.079, "cells": 128, "mean_from_the_stack_with_no_layer": -0.724}, "r2SCAN": {"vacuum_step_hafnia_less_silica_eV": -1.321, "slab_gap_eV": 3.807, "highest_filled_state_shares": {"O": 0.92, "Si": 0.01, "Hf": 0.04, "Li": 0.0, "La": 0.02}, "lowest_empty_state_shares": {"O": 0.41, "Si": 0.0, "Hf": 0.57, "Li": 0.0, "La": 0.02}, "threshold_shift_V": -0.47, "largest_force_left_eV_per_angstrom": 0.105, "dopants": {"La": {"effective_coordination_number": 5.63, "oxygen_bond_angstrom": 2.43, "share_of_its_oxygens_on_Si": 0.57, "share_of_its_oxygens_on_Hf": 0.52}, "Li": {"effective_coordination_number": 2.91, "oxygen_bond_angstrom": 1.907, "share_of_its_oxygens_on_Si": 0.82, "share_of_its_oxygens_on_Hf": 0.27}}, "Si_O_Si_bridges": 41, "oxygens_on_one_Si": 14, "O_O_bonds": 0}, "structure_from_the_learned_potentials": {"cell_angstrom": [10.5, 10.5, 29.0], "elements": "O O Si O Si O Si O O O O Si O Si O O Si O O O O O O Si O O O O Si O O O Si Si Si O O Si O O Si O Si O O Si Si O O Si O Si Si O Si Si O O O O O O O O O O O Si O O Si Si Hf O O Hf O Hf Hf O O O O O O Hf O Hf O O O O O Hf Hf O Hf Hf O O Hf Hf O O Hf Hf Hf O O Hf O Hf O O O O O O Hf Hf O O O Hf O Hf O O O O O O O O O O O O Hf O O O Hf Hf O Li O La O O La Li O Li Li O O La O La", "tags": "1110001100010010101011111100111101111010010011000101000010111001101101012222221122122222112122221221112112112121112222121212112111211111211211211111111111111111", "positions_angstrom": [[7.015, 3.111, 10.826], [3.044, 5.191, 10.326], [0.688, 6.11, 11.133], [10.055, 2.446, 9.239], [4.059, 4.326, 6.289], [10.076, 6.903, 8.081], [3.329, 5.568, 11.888], [5.41, 2.17, 12.658], [9.13, 8.247, 6.203], [6.52, 6.773, 8.044], [8.006, 0.011, 6.135], [4.464, 8.251, 11.36], [5.602, 4.932, 6.224], [1.937, 6.441, 5.982], [1.156, 7.192, 10.013], [5.473, 0.71, 6.872], [10.105, 6.436, 16.143], [7.048, 4.171, 8.276], [7.411, 6.694, 12.684], [9.766, 10.467, 7.988], [9.059, 0.438, 10.5], [5.435, 8.159, 10.057], [3.776, 0.635, 10.756], [3.282, 1.707, 9.718], [5.458, 5.144, 9.884], [9.839, 6.694, 11.772], [3.003, 5.303, 5.443], [2.064, 6.485, 7.607], [9.324, 0.978, 12.034], [0.088, 7.851, 15.609], [1.854, 2.276, 10.312], [4.426, 6.746, 12.098], [3.913, 1.186, 6.716], [8.259, 6.712, 11.358], [6.921, 4.422, 9.875], [5.155, 9.26, 12.521], [1.827, 6.038, 12.33], [9.46, 9.825, 6.498], [8.065, 5.373, 10.43], [7.665, 1.368, 8.329], [1.809, 9.397, 6.239], [7.988, 7.86, 10.184], [6.841, 5.403, 7.221], [6.835, 9.361, 8.248], [10.15, 0.0, 12.972], [0.407, 2.987, 10.503], [6.793, 7.977, 9.103], [0.389, 10.054, 5.714], [3.007, 0.001, 6.006], [4.664, 9.342, 14.163], [3.948, 2.685, 5.997], [4.08, 4.482, 9.317], [1.074, 7.456, 8.442], [0.328, 6.162, 5.676], [9.141, 1.09, 9.004], [9.542, 6.713, 6.554], [5.346, 0.106, 14.875], [3.537, 4.511, 7.77], [4.321, 2.943, 9.699], [7.292, 3.709, 13.623], [0.438, 4.593, 10.572], [3.166, 1.264, 8.161], [1.465, 8.93, 7.802], [10.218, 2.369, 11.848], [2.958, 8.674, 11.185], [2.218, 7.992, 5.477], [3.022, 9.448, 14.166], [6.955, 2.759, 12.407], [8.254, 5.712, 6.441], [4.423, 2.907, 14.997], [6.946, 0.243, 7.378], [4.098, 2.849, 13.41], [9.85, 8.804, 23.119], [2.847, 2.307, 21.55], [8.096, 4.711, 23.546], [8.099, 0.896, 22.031], [9.845, 2.309, 21.548], [4.598, 0.896, 22.034], [4.653, 5.222, 17.862], [7.96, 1.192, 19.844], [2.847, 7.554, 21.534], [1.099, 9.948, 23.551], [6.391, 6.434, 17.9], [8.102, 9.953, 23.552], [9.849, 5.027, 21.731], [6.349, 8.805, 23.123], [6.347, 10.281, 21.742], [1.1, 6.142, 22.014], [8.07, 3.704, 19.569], [9.885, 3.9, 17.892], [4.595, 9.952, 23.557], [2.722, 2.012, 13.352], [9.854, 7.555, 21.531], [2.849, 3.56, 23.132], [6.348, 3.563, 23.127], [8.096, 2.267, 23.503], [2.885, 2.602, 19.447], [9.847, 3.561, 23.13], [9.85, 10.281, 21.735], [4.186, 5.561, 16.044], [4.61, 10.378, 18.312], [8.063, 5.124, 18.009], [4.6, 2.265, 23.507], [4.619, 3.724, 19.477], [6.337, 7.78, 19.369], [1.099, 0.896, 22.03], [9.823, 2.505, 19.422], [1.095, 6.395, 19.914], [1.098, 7.506, 23.49], [9.859, 7.707, 19.51], [1.099, 4.705, 23.547], [1.124, 5.07, 18.251], [1.104, 3.642, 19.734], [0.941, 8.888, 19.169], [6.349, 5.028, 21.726], [8.101, 7.512, 23.485], [6.344, 2.307, 21.547], [2.85, 5.025, 21.733], [2.853, 7.831, 19.411], [8.099, 6.145, 22.012], [4.563, 8.975, 19.76], [4.6, 4.709, 23.548], [8.12, 6.388, 19.822], [2.848, 8.803, 23.122], [1.052, 0.615, 16.094], [7.928, 0.047, 18.005], [1.094, 2.262, 23.504], [4.591, 6.472, 19.768], [0.909, 5.4, 16.12], [2.995, 9.207, 17.732], [6.35, 7.558, 21.533], [8.321, 8.89, 19.179], [1.291, 1.131, 19.821], [3.011, 1.3, 17.814], [6.237, 9.251, 17.912], [6.439, 3.924, 17.593], [4.602, 7.512, 23.485], [6.208, 1.287, 17.828], [6.338, 2.639, 19.392], [2.848, 10.28, 21.738], [9.938, 6.532, 17.865], [4.59, 1.175, 19.901], [4.599, 6.144, 22.012], [1.293, 0.072, 17.98], [9.866, 0.866, 18.206], [5.384, 0.479, 11.636], [8.224, 0.336, 16.105], [2.783, 7.272, 15.59], [3.872, 4.334, 12.766], [2.716, 3.88, 17.761], [6.627, 1.865, 15.388], [9.95, 10.072, 15.105], [4.938, 7.906, 14.82], [7.977, 5.428, 14.073], [5.809, 6.871, 13.526], [2.735, 6.496, 17.954], [8.665, 5.689, 15.938], [2.202, 2.514, 15.734], [7.832, 1.372, 12.617], [2.031, 10.411, 12.317]]}, "structure_after_r2SCAN": {"cell_angstrom": [10.5, 10.5, 29.0], "elements": "O O Si O Si O Si O O O O Si O Si O O Si O O O O O O Si O O O O Si O O O Si Si Si O O Si O O Si O Si O O Si Si O O Si O Si Si O Si Si O O O O O O O O O O O Si O O Si Si Hf O O Hf O Hf Hf O O O O O O Hf O Hf O O O O O Hf Hf O Hf Hf O O Hf Hf O O Hf Hf Hf O O Hf O Hf O O O O O O Hf Hf O O O Hf O Hf O O O O O O O O O O O O Hf O O O Hf Hf O Li O La O O La Li O Li Li O O La O La", "tags": "1110001100010010101011111100111101111010010011000101000010111001101101012222221122122222112122221221112112112121112222121212112111211111211211211111111111111111", "positions_angstrom": [[7.026, 2.993, 10.677], [3.063, 5.303, 10.251], [0.706, 6.092, 11.133], [10.055, 2.446, 9.239], [4.059, 4.326, 6.289], [10.076, 6.903, 8.081], [3.366, 5.553, 11.827], [5.4, 2.016, 12.478], [9.13, 8.247, 6.203], [6.52, 6.773, 8.044], [8.006, 0.011, 6.135], [4.564, 8.183, 11.443], [5.602, 4.932, 6.224], [1.937, 6.441, 5.982], [1.129, 7.201, 10.02], [5.473, 0.71, 6.872], [10.291, 6.015, 15.651], [7.048, 4.171, 8.276], [7.386, 6.682, 12.636], [9.766, 10.467, 7.988], [9.062, 0.402, 10.466], [5.506, 8.138, 10.124], [3.749, 0.54, 10.668], [3.248, 1.683, 9.716], [5.469, 5.1, 9.907], [9.844, 6.637, 11.782], [3.003, 5.303, 5.443], [2.064, 6.485, 7.607], [9.317, 0.96, 11.98], [0.318, 7.384, 15.065], [1.812, 2.204, 10.315], [4.481, 6.679, 12.188], [3.913, 1.186, 6.716], [8.264, 6.682, 11.333], [6.932, 4.388, 9.862], [5.2, 9.277, 12.568], [1.866, 6.01, 12.326], [9.46, 9.825, 6.498], [8.082, 5.296, 10.465], [7.665, 1.368, 8.329], [1.809, 9.397, 6.239], [8.035, 7.803, 10.131], [6.841, 5.403, 7.221], [6.835, 9.361, 8.248], [10.166, -0.033, 12.863], [0.401, 2.97, 10.506], [6.793, 7.977, 9.103], [0.389, 10.054, 5.714], [3.007, 0.001, 6.006], [4.661, 9.27, 14.203], [3.948, 2.685, 5.997], [4.08, 4.481, 9.312], [1.074, 7.456, 8.442], [0.328, 6.162, 5.676], [9.141, 1.09, 9.004], [9.542, 6.713, 6.554], [5.134, -0.047, 15.214], [3.537, 4.511, 7.77], [4.244, 2.951, 9.754], [7.188, 3.676, 13.409], [0.496, 4.571, 10.572], [3.166, 1.264, 8.161], [1.465, 8.93, 7.802], [10.149, 2.389, 11.833], [3.053, 8.52, 11.162], [2.218, 7.992, 5.477], [3.034, 9.281, 14.035], [6.919, 2.656, 12.245], [8.254, 5.712, 6.441], [4.39, 2.741, 14.768], [6.946, 0.243, 7.378], [4.088, 2.736, 13.192], [10.025, 8.528, 22.597], [3.021, 2.031, 21.028], [8.27, 4.435, 23.024], [8.274, 0.621, 21.508], [10.019, 2.033, 21.025], [4.772, 0.621, 21.512], [4.797, 4.955, 17.332], [8.132, 0.912, 19.36], [3.022, 7.278, 21.012], [1.273, 9.673, 23.029], [6.586, 6.128, 17.409], [8.276, 9.677, 23.029], [10.023, 4.751, 21.209], [6.524, 8.53, 22.601], [6.522, 10.005, 21.219], [1.275, 5.866, 21.492], [8.242, 3.417, 19.061], [10.088, 3.55, 17.399], [4.77, 9.676, 23.034], [2.713, 1.901, 13.078], [10.028, 7.279, 21.009], [3.024, 3.284, 22.61], [6.522, 3.287, 22.605], [8.271, 1.991, 22.981], [3.093, 2.294, 18.942], [10.021, 3.285, 22.607], [10.024, 10.005, 21.213], [4.456, 5.374, 15.514], [4.775, 10.1, 17.572], [8.231, 4.827, 17.539], [4.774, 1.989, 22.985], [4.804, 3.457, 18.99], [6.504, 7.521, 18.827], [1.273, 0.62, 21.507], [10.006, 2.183, 18.924], [1.259, 6.112, 19.412], [1.273, 7.23, 22.967], [10.025, 7.418, 18.993], [1.273, 4.429, 23.025], [1.298, 4.765, 17.824], [1.289, 3.346, 19.26], [1.1, 8.594, 18.668], [6.523, 4.752, 21.204], [8.276, 7.236, 22.963], [6.518, 2.031, 21.024], [3.025, 4.749, 21.211], [3.033, 7.571, 18.874], [8.274, 5.87, 21.49], [4.732, 8.699, 19.101], [4.774, 4.433, 23.025], [8.316, 6.091, 19.314], [3.023, 8.527, 22.599], [1.056, 0.41, 15.653], [8.076, -0.209, 17.535], [1.269, 1.986, 22.982], [4.756, 6.203, 19.245], [1.068, 4.944, 15.646], [3.093, 8.917, 17.172], [6.525, 7.282, 21.011], [8.494, 8.598, 18.677], [1.445, 0.849, 19.326], [3.104, 1.038, 17.298], [6.456, 8.972, 17.367], [6.614, 3.618, 17.052], [4.776, 7.236, 22.963], [6.39, 1.032, 17.404], [6.492, 2.366, 18.933], [3.023, 10.004, 21.216], [10.13, 6.198, 17.357], [4.74, 0.869, 19.339], [4.773, 5.868, 21.49], [1.458, -0.216, 17.487], [10.021, 0.519, 17.773], [5.368, 0.355, 11.47], [8.306, 0.297, 15.665], [2.83, 6.983, 15.11], [3.867, 4.221, 12.568], [2.921, 3.636, 17.304], [6.634, 1.855, 15.168], [9.932, 10.236, 14.749], [5.015, 7.843, 14.794], [8.05, 5.274, 13.756], [5.857, 6.566, 13.758], [2.891, 6.201, 17.441], [8.84, 5.307, 15.473], [2.069, 2.387, 15.353], [7.82, 1.309, 12.559], [2.021, 10.224, 12.198]]}, "run_times": ["melt and quench of 2 cells with the learned potential PET-MAD, 64 runs (160 atoms): 3,018 to 5,734 s each on 4 vCPUs (AMD EPYC, Intel Xeon).", "r²SCAN relaxation, 128 runs (160 atoms): 147 to 932 s each on 16 vCPUs (AMD EPYC, Intel Xeon).", "HSE06 single point, 4 runs (160 atoms): 391 to 880 s each on 16 vCPUs (AMD EPYC, Intel Xeon)."]}